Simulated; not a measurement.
{"formula": "CdIn2Te4", "space_group": "I-4", "property": "Bader charges", "method": {"name": "r²SCAN+rVV10, with Bader's analysis of the density", "program": "our DFT code", "known_error": "In our tests on over 100 crystals, our DFT code's and VASP's mean charges of an element differed by 0.01 e in the median, and by about 0.3 e at most, in perchlorates, where our DFT code's match a calculation with all the electrons."}, "notes": ["A Bader charge is not an oxidation state: in a salt it's usually smaller, and in an alloy it also counts how the atoms share the space.", "Our own script averages the atoms' charges, and gives any maximum of the density on a bond between two like atoms of a non-metal or metalloid to those atoms.", "The values leave out spin–orbit coupling.", "The remaining notes are on the crystal's structure and ground state.", "The gap in r²SCAN+rVV10 is typically 20 to 30% too narrow, by our tests.", "With spin–orbit coupling a gap in r²SCAN+rVV10 is usually too narrow, so it needn't be nearer the real one than the gap without."], "structure": {"cell": {"a": 6.292, "c": 12.475}, "sites": [["Cd", "2a", 0, 0, 0], ["In", "2b", 0, 0, 0.5], ["In", "2c", 0, 0.5, 0.25], ["Te", "8g", 0.2236, 0.2721, 0.6376]], "relaxed_in": "r²SCAN+rVV10", "starting_structure": "a measured one from the Crystallography Open Database"}, "values": {"mean_charges_e": {"Cd": 0.57, "In": 0.81, "Te": -0.55}, "mean_basin_volumes_Å3": {"Cd": 24.4, "In": 24.6, "Te": 43.3}}, "ground_state": {"method": "r²SCAN+rVV10", "program": "our DFT code", "energy_above_hull_meV_per_atom": 0, "magnetic_order": "none"}, "run_times": {"this_property": ["Our DFT code, r²SCAN+rVV10 single point with Bader charges (7 atoms, 144 k-points): 25 s on 4 vCPUs (AMD EPYC)."]}}